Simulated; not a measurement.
{"formula": "La2NiOsO6", "space_group": "R-3", "property": "magnetic ground state among collinear orders", "method": {"name": "r²SCAN+U (U = 2.4 eV on Ni)", "program": "dft", "known_error": "On oxides and halides with a U in our tests, it told rightly whether a magnet has a net moment or is an antiferromagnet in 158 of 184, missed measured ordered moments by 0.3 μB on average, and gave an order to 10 of 11 that really have none. Its competing phases and elements may have used any of our builds. Put on one zero, their energies agreed within 0.13 meV per atom in nine of ten, but about one magnetic run in fifty ended in another state."}, "notes": ["The moments are spins alone, and a site's is that within a sphere whose radius is about 0.4 of its atom's shortest bond. That holds only a third to three quarters of a 4d or 5d ion's spin.", "The values with spin–orbit coupling rest on a further run, with no atom moved and the spins started along c. All the others leave it out.", "With spin–orbit coupling a gap in r²SCAN+U is usually too narrow, so it needn't be nearer the real one than the gap without.", "The magnetic orders were compared without spin–orbit coupling, which is strong on Os, and can change which is lowest."], "caution": "Some of these results are doubtful; see the notes after them.", "structure": {"cell": {"a": 5.732, "c": 12.986}, "sites": [["La", "6c", 0, 0, 0.252], ["Ni", "3a", 0, 0, 0], ["Os", "3b", 0, 0, 0.5], ["O", "18f", 0.0014, 0.4182, 0.2474]], "relaxed_in": "r²SCAN+U (U = 2.4 eV on Ni)", "starting_structure": "a calculated one from the Alexandria database"}, "values": {"magnetic_order": "ferrimagnetic", "kind_of_order_is_decided_in_this_method": true, "net_moment_μB_per_formula_unit": 0.0, "site_moments_μB": {"Ni": 1.67, "Os": -0.94, "O": -0.04}, "with_spin_orbit": {"sizes_of_spin_moments_μB": {"Ni": 1.66, "Os": 0.91}, "net_spin_moment_μB_per_formula_unit": 0.06}, "without_it_on_the_same_k_points": {"sizes_of_spin_moments_μB": {"Ni": 1.67, "Os": 0.94}, "net_spin_moment_μB_per_formula_unit": 0.0}, "list_of_orders": [{"order": "the ground state's order (spins opposed in all of the Ni–Os pairs at 3.96 Å and none of the Os–Os pairs at 5.45 Å)", "energy_meV_per_magnetic_atom": -29}, {"order": "spins opposed in 2/3 of the Ni–Os pairs at 3.96 Å and 2/3 of the Os–Os pairs at 5.45 Å", "energy_meV_per_magnetic_atom": -18.1}, {"order": "spins opposed in half of the Ni–Os pairs at 3.96 Å and none of the Os–Os pairs at 5.45 Å", "energy_meV_per_magnetic_atom": -17.5}, {"order": "parallel spins", "energy_meV_per_magnetic_atom": 0}]}, "ground_state": {"method": "r²SCAN+U", "program": "dft", "energy_above_hull_meV_per_atom": 60}, "notes_on_the_results": {"notes": ["By their coarse meshes of k-points, the list's energies can be several meV off.", "Spins are opposed in all of the Ni–Os pairs at 3.95 Å and in none of the Ni–Ni pairs at 5.45 Å. The pairs that O bridges at over 140° are Ni–O–Os at 3.95 Å (153°), all opposed.", "This is the lowest state found from eight collinear starts. The list's distances and energies, per Ni or Os atom, are from rougher runs with fewer k-points, on the structure relaxed from parallel spins. With the two compared states relaxed and with the full k-points, this state lies 30 meV per Ni or Os atom below parallel spins. The list leaves out further states, from −17.3 up.", "The crystal has moments on Os, which has no U, and in our tests on such compounds the gap in r²SCAN+U was typically a third of HSE06's."]}}